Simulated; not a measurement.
{"formula": "Li4Cr3VO8", "space_group": "P2/m", "property": "band gap", "method": {"name": "HSE06, without phonons or spin–orbit coupling", "program": "dft", "known_error": "In our tests on 44 magnetic insulators of 3d metals, HSE06 missed the measured gap, mostly an edge of absorption, by 0.7 eV on average, and was usually too wide."}, "notes": ["Excitations within a partly filled d shell can absorb light far below this gap.", "The remaining notes are on the crystal's structure and ground state.", "r²SCAN+U can choose the wrong magnetic order, or give one to a crystal that really has none."], "caution": "The crystal's structure or ground state is in some doubt; see the notes after the results.", "values": {"band_gap_eV": 3.12, "gap_type": null, "least_direct_gap_eV": null, "sizes_of_the_largest_moments_within_atomic_spheres_μB": {"Cr": 2.44, "V": 1.51}}, "structure": {"cell": {"a": 5.035, "b": 5.824, "c": 5.088, "beta": 109.35}, "sites": [["Li", "1a", 0, 0, 0], ["Li", "1b", 0, 0.5, 0], ["Li", "2j", 0.5, 0.2463, 0], ["Cr", "1g", 0.5, 0, 0.5], ["Cr", "2k", 0, 0.2494, 0.5], ["V", "1h", 0.5, 0.5, 0.5], ["O", "2m", 0.2438, 0, 0.7266], ["O", "2n", 0.2359, 0.5, 0.7294], ["O", "4o", 0.2571, 0.2477, 0.2724]], "relaxed_in": "r²SCAN+U (U = 1 eV on Cr and 1 eV on V)", "starting_structure": "a calculated one from the Materials Project"}, "ground_state": {"method": "r²SCAN+U", "program": "dft", "energy_above_hull_meV_per_atom": 5, "band_gap_eV": 1.62, "magnetic_order": "antiferromagnetic", "kind_of_order_is_decided_in_this_method": false}, "notes_on_the_results": {"notes": ["Whether the gap is direct is left open, since the calculated cell, of 32 atoms, is nearly 8 copies of a smaller one, whose bands it folds together.", "The remaining notes are on the crystal's structure and ground state.", "The magnetic order is undecided, since the lowest states are too close to rank with confidence.", "The gap depends on the order: in r²SCAN+U and on the same k-points, another state, with a net moment of 1.0 μB per formula unit, has a gap that is 0.28 eV narrower.", "In its magnetic order, a distortion shifts atoms by up to 0.02 Å, which is averaged out in the structure that is given."]}, "run_times": {"this_property": ["HSE06 single point with band energies (32 atoms, 36 k-points, bands at 4 k-points, spin-polarised): 2.5 min on 16 vCPUs (Intel Xeon)."]}}